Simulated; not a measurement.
{"material": "amorphous SiO₂/largely crystalline HfO₂ with an oxide layer of 75% Sc and 25% Ba", "family": "dipole layers between amorphous silica and largely crystalline hafnia", "design": {"dopant": "Ba", "codopant": "Sc", "share": 75}, "added_cations_1e14_per_cm2": {"Ba": 1.81, "Sc": 5.44}, "method": "Learned potentials made this structure. NEP89 quenched the two films, and PET-MAD relaxed them, and then, with every mass set to 25 u, melted the middle of the stack at 5000 K, held it at 3200 K for 4.5 ps, cooled it to 1400 K in 9 ps and then to 100 K, and relaxed it. r²SCAN at 500 eV (PAW, Γ point, dipole correction) then relaxed it for up to 12 steps, towards 0.12 eV/Å. Atoms tagged 0 stayed where the potentials put them, and those tagged 2 moved as one body. The undoped stacks' and crystalline oxides' values were calculated beforehand in the DFT code, with the same PAW files. A threshold shift is the vacuum step of a blank, which is the same stack with a layer of HfO₂, less this stack's.", "check_against_measurements": "This method missed its check: for six elements, differences between mean shifts were 0.32 V off, where 0.25 was allowed and predicting no change gives 0.44. That supports a large change's direction, and not its size. The other quantities are unchecked. No measured shift was compared for Ba. Measured with Sc alone, in other stacks: −0.05 V for a whole film of its oxide, with fixed charge taken out (Adachi et al., ECS Transactions 11(4), 157, 2007).", "limits": "There is no silicon channel, gate metal or fixed charge, and the layer was put at the interface by hand. The potentials have no explicit long-range electrostatics. PET-MAD's energies favour large dipoles more than r²SCAN's do, so it probably exaggerates differences between layers. The slab's free faces can set its gap. The melt's height is fixed by an assumed volume for each oxide, which the added thickness mostly repeats.", "note": "This is one small glass. Its step scatters from glass to glass by 0.6 to 1.2 V, depending on the layer, so only the mean of many is a prediction. A state's shares are as the DFT code divides it among the atoms, and another division would give other shares.", "zero_of_the_shifts": "The blank only adds HfO₂ to HfO₂, which should shift nothing, yet its vacuum step lies 0.26 ± 0.05 V from that of the stack with no layer, for an unknown cause. So the zero of these shifts is unsure by about that much, and those from the blank were mostly more negative than the measured ones.", "threshold_shift_of_all_cells_V": {"mean": -0.555, "standard_error": 0.081, "cells": 128, "mean_from_the_stack_with_no_layer": -0.291}, "r2SCAN": {"vacuum_step_hafnia_less_silica_eV": -0.76, "slab_gap_eV": 4.353, "highest_filled_state_shares": {"Si": 0.04, "O": 0.94, "Hf": 0.0, "Sc": 0.01, "Ba": 0.0}, "lowest_empty_state_shares": {"Si": 0.0, "O": 0.38, "Hf": 0.53, "Sc": 0.09, "Ba": 0.0}, "threshold_shift_V": -0.488, "largest_force_left_eV_per_angstrom": 0.083, "dopants": {"Ba": {"effective_coordination_number": 7.39, "oxygen_bond_angstrom": 2.856, "share_of_its_oxygens_on_Si": 0.81, "share_of_its_oxygens_on_Hf": 0.19}, "Sc": {"effective_coordination_number": 4.66, "oxygen_bond_angstrom": 2.069, "share_of_its_oxygens_on_Si": 0.75, "share_of_its_oxygens_on_Hf": 0.29}}, "Si_O_Si_bridges": 38, "oxygens_on_one_Si": 20, "O_O_bonds": 0}, "structure_from_the_learned_potentials": {"cell_angstrom": [10.5, 10.5, 29.0], "elements": "Si O O O O O O Si O Si O O Si O Si Si O O O O O O O Si O Si Si Si O Si O O Si O Si O O O Si Si O O O O O O Si Si O O O O O O Si Si O O O O O Si Si O O O O Si O Si O Si Hf O O Hf O O Hf Hf Hf O O Hf O O Hf O O O O O O Hf Hf O O Hf O O O O O O O O Hf O O Hf O O Hf Hf O O Hf O O O O O O Hf O Hf O O O Hf O O O Hf Hf Hf Hf O O O O O Hf Hf Sc Sc O Sc O O O Ba Sc Sc O O O O O Ba O Sc O", "tags": "1110101010101110100110010101011000111110100101100001110011010011010000012111122211122211212122121112111211122212212212112221211112122121212122221111111111111111111", "positions_angstrom": [[8.619, 0.901, 13.33], [0.008, 7.419, 11.995], [3.878, 5.069, 12.75], [4.388, 4.452, 6.201], [2.957, 7.386, 11.809], [7.135, 4.186, 6.134], [9.242, 7.669, 15.906], [8.097, 5.47, 6.509], [3.07, 0.29, 16.322], [2.338, 1.19, 5.945], [6.46, 1.585, 9.896], [5.652, 2.505, 7.578], [5.576, 7.317, 16.338], [7.167, 6.73, 9.831], [10.449, 2.83, 15.001], [0.326, 8.301, 8.57], [6.364, 8.424, 15.471], [5.387, 7.601, 8.178], [7.51, 8.94, 7.112], [6.792, 9.823, 11.14], [2.581, 5.033, 10.43], [2.685, 3.723, 7.913], [7.8, 0.941, 7.702], [1.661, 3.816, 10.971], [9.202, 10.196, 5.556], [6.35, 0.843, 11.347], [0.176, 9.542, 5.888], [3.504, 5.944, 11.434], [9.549, 5.746, 5.808], [3.272, 1.344, 11.308], [9.586, 2.158, 13.754], [5.148, 8.707, 5.916], [6.307, 1.23, 8.35], [0.181, 9.492, 7.502], [10.117, 5.854, 12.173], [4.824, 1.181, 11.853], [9.359, 7.777, 9.322], [6.515, 6.758, 17.608], [5.735, 6.312, 9.165], [5.132, 10.328, 6.173], [9.506, 5.627, 13.667], [1.743, 5.409, 5.973], [5.978, 4.854, 8.414], [0.621, 4.566, 11.945], [0.517, 6.892, 7.78], [3.37, 1.704, 9.685], [5.278, 4.396, 15.862], [0.481, 6.482, 6.206], [0.49, 7.967, 5.42], [2.345, 2.781, 5.487], [3.814, 0.568, 5.627], [4.222, 7.999, 16.875], [1.296, 8.722, 9.72], [2.57, 2.775, 11.897], [2.765, 4.144, 6.343], [6.256, 7.944, 6.848], [7.366, 1.561, 12.442], [1.343, 9.79, 14.661], [8.501, 5.274, 8.084], [2.408, 0.071, 11.661], [6.557, 0.323, 5.51], [7.849, 10.387, 6.441], [2.036, 0.694, 15.112], [9.121, 5.544, 10.819], [1.267, 0.123, 5.315], [1.114, 2.912, 9.713], [5.297, 0.058, 7.798], [2.272, 2.344, 8.658], [1.971, 1.234, 7.528], [5.749, 4.013, 7.024], [7.004, 6.656, 6.229], [8.667, 6.254, 9.418], [9.962, 2.136, 23.249], [7.973, 0.188, 14.66], [4.63, 0.106, 19.397], [0.312, 5.572, 19.563], [9.837, 0.343, 19.952], [3.564, 3.885, 23.676], [2.122, 7.384, 22.154], [4.712, 5.634, 23.242], [3.123, 3.846, 18.344], [3.692, 4.005, 16.184], [1.858, 9.143, 18.005], [9.96, 5.636, 23.258], [5.962, 5.634, 21.657], [6.004, 0.383, 23.624], [0.402, 2.174, 19.584], [1.797, 3.863, 20.071], [8.812, 7.387, 23.685], [5.421, 3.521, 14.489], [8.816, 0.392, 23.684], [1.849, 0.35, 20.016], [8.813, 3.884, 23.68], [4.711, 9.131, 23.248], [0.519, 9.129, 19.584], [0.712, 9.129, 21.673], [7.057, 1.823, 17.931], [8.327, 3.657, 17.874], [9.19, 5.622, 17.723], [0.755, 3.887, 23.622], [4.534, 7.518, 19.608], [7.09, 3.934, 19.678], [9.734, 3.88, 19.577], [3.24, 9.132, 21.86], [4.141, 5.621, 18.093], [1.801, 7.34, 19.918], [2.766, 7.136, 17.998], [8.491, 2.137, 21.86], [0.756, 0.386, 23.622], [7.377, 7.386, 22.151], [1.082, 3.996, 14.703], [3.564, 7.384, 23.675], [9.963, 9.135, 23.26], [5.659, 5.741, 19.453], [8.49, 9.138, 21.873], [3.236, 5.634, 21.859], [8.405, 0.371, 18.525], [0.718, 2.135, 21.667], [1.596, 5.351, 18.067], [7.097, 0.44, 20.097], [0.71, 5.639, 21.671], [3.243, 2.133, 21.866], [6.005, 3.891, 23.623], [5.762, 2.187, 19.483], [3.564, 0.382, 23.679], [5.825, 9.012, 19.614], [1.799, 2.18, 18.146], [7.658, 7.684, 12.847], [0.746, 1.571, 15.658], [7.378, 0.387, 22.156], [4.581, 3.908, 19.812], [8.489, 5.637, 21.87], [6.004, 7.38, 23.618], [8.436, 7.552, 17.996], [7.375, 3.887, 22.151], [2.996, 0.532, 18.289], [4.711, 2.134, 23.255], [9.736, 9.336, 17.846], [5.965, 2.14, 21.672], [6.472, 4.112, 16.921], [0.754, 7.386, 23.632], [5.965, 9.13, 21.666], [2.126, 3.884, 22.15], [2.127, 0.383, 22.152], [8.394, 8.694, 11.399], [10.299, 5.663, 15.618], [7.159, 7.303, 19.988], [8.032, 8.63, 14.509], [4.324, 2.138, 18.039], [9.263, 10.144, 12.504], [2.993, 1.642, 14.216], [6.634, 5.215, 12.8], [1.61, 8.748, 11.658], [3.119, 3.638, 14.087], [9.801, 7.412, 19.53], [9.536, 1.982, 18.011], [9.429, 3.699, 15.97], [4.864, 6.127, 10.501], [7.168, 9.264, 18.088], [5.533, 1.02, 15.482], [1.363, 7.046, 16.288], [0.589, 8.803, 16.223], [5.381, 5.983, 15.39]]}, "structure_after_r2SCAN": {"cell_angstrom": [10.5, 10.5, 29.0], "elements": "Si O O O O O O Si O Si O O Si O Si Si O O O O O O O Si O Si Si Si O Si O O Si O Si O O O Si Si O O O O O O Si Si O O O O O O Si Si O O O O O Si Si O O O O Si O Si O Si Hf O O Hf O O Hf Hf Hf O O Hf O O Hf O O O O O O Hf Hf O O Hf O O O O O O O O Hf O O Hf O O Hf Hf O O Hf O O O O O O Hf O Hf O O O Hf O O O Hf Hf Hf Hf O O O O O Hf Hf Sc Sc O Sc O O O Ba Sc Sc O O O O O Ba O Sc O", "tags": "1110101010101110100110010101011000111110100101100001110011010011010000012111122211122211212122121112111211122212212212112221211112122121212122221111111111111111111", "positions_angstrom": [[8.663, 0.565, 13.053], [0.085, 7.208, 12.147], [3.867, 4.938, 12.634], [4.388, 4.452, 6.201], [2.962, 7.344, 11.834], [7.135, 4.186, 6.134], [9.431, 7.235, 15.52], [8.097, 5.47, 6.509], [3.006, -0.289, 15.77], [2.338, 1.19, 5.945], [6.47, 1.605, 9.89], [5.652, 2.505, 7.578], [5.719, 6.919, 15.9], [7.168, 6.722, 9.786], [10.496, 2.42, 14.605], [0.326, 8.301, 8.57], [6.548, 7.963, 15.011], [5.387, 7.601, 8.178], [7.51, 8.94, 7.112], [6.522, 9.696, 10.85], [2.524, 5.032, 10.38], [2.685, 3.723, 7.913], [7.8, 0.941, 7.702], [1.637, 3.785, 10.896], [9.202, 10.196, 5.556], [6.242, 0.712, 11.235], [0.176, 9.542, 5.888], [3.472, 5.911, 11.401], [9.549, 5.746, 5.808], [3.214, 1.256, 11.222], [9.646, 1.841, 13.317], [5.148, 8.707, 5.916], [6.307, 1.23, 8.35], [0.181, 9.492, 7.502], [10.07, 5.697, 12.122], [4.756, 1.079, 11.774], [9.31, 7.768, 9.251], [6.642, 6.323, 17.143], [5.714, 6.31, 9.152], [5.132, 10.328, 6.173], [9.335, 5.317, 13.518], [1.743, 5.409, 5.973], [5.978, 4.854, 8.414], [0.572, 4.425, 11.885], [0.517, 6.892, 7.78], [3.393, 1.691, 9.63], [5.365, 3.992, 15.514], [0.481, 6.482, 6.206], [0.49, 7.967, 5.42], [2.345, 2.781, 5.487], [3.814, 0.568, 5.627], [4.387, 7.611, 16.484], [1.226, 8.635, 9.785], [2.552, 2.714, 11.778], [2.765, 4.144, 6.343], [6.256, 7.944, 6.848], [7.262, 1.218, 12.417], [1.39, 9.398, 13.967], [8.501, 5.274, 8.084], [2.306, 0.018, 11.504], [6.557, 0.323, 5.51], [7.849, 10.387, 6.441], [2.065, 0.287, 14.561], [9.149, 5.482, 10.718], [1.267, 0.123, 5.315], [1.08, 2.875, 9.656], [5.297, 0.058, 7.798], [2.272, 2.344, 8.658], [1.971, 1.234, 7.528], [5.749, 4.013, 7.024], [7.004, 6.656, 6.229], [8.675, 6.232, 9.38], [10.048, 1.61, 22.714], [8.215, -0.221, 14.415], [4.735, -0.416, 18.833], [0.407, 5.084, 19.041], [9.925, -0.158, 19.455], [3.65, 3.359, 23.141], [2.208, 6.858, 21.619], [4.799, 5.108, 22.707], [3.208, 3.334, 17.849], [3.764, 3.604, 15.779], [1.982, 8.635, 17.528], [10.046, 5.11, 22.723], [6.048, 5.108, 21.122], [6.09, -0.143, 23.088], [0.506, 1.664, 19.065], [1.885, 3.361, 19.534], [8.899, 6.861, 23.15], [5.542, 3.131, 14.149], [8.902, -0.134, 23.149], [1.955, -0.145, 19.479], [8.9, 3.358, 23.144], [4.797, 8.605, 22.713], [0.615, 8.65, 19.074], [0.798, 8.603, 21.138], [7.162, 1.351, 17.4], [8.432, 3.155, 17.456], [9.305, 5.153, 17.269], [0.841, 3.361, 23.087], [4.645, 6.974, 19.146], [7.207, 3.391, 19.258], [9.838, 3.381, 19.076], [3.326, 8.606, 21.325], [4.223, 5.133, 17.632], [1.901, 6.808, 19.395], [2.893, 6.646, 17.528], [8.578, 1.611, 21.325], [0.842, -0.14, 23.087], [7.464, 6.86, 21.616], [1.121, 3.603, 14.409], [3.65, 6.858, 23.14], [10.049, 8.609, 22.724], [5.793, 5.19, 18.921], [8.577, 8.612, 21.338], [3.322, 5.108, 21.324], [8.512, -0.118, 18.005], [0.805, 1.609, 21.132], [1.664, 4.853, 17.516], [7.188, -0.067, 19.557], [0.796, 5.113, 21.136], [3.329, 1.607, 21.331], [6.091, 3.365, 23.088], [5.844, 1.641, 18.941], [3.651, -0.144, 23.144], [5.913, 8.47, 19.079], [1.895, 1.662, 17.615], [7.639, 7.46, 12.452], [0.757, 1.088, 15.16], [7.464, -0.139, 21.621], [4.686, 3.358, 19.272], [8.576, 5.111, 21.334], [6.09, 6.854, 23.083], [8.566, 7.102, 17.51], [7.461, 3.361, 21.616], [3.086, 0.014, 17.748], [4.797, 1.608, 22.72], [9.886, 8.892, 17.345], [6.051, 1.614, 21.137], [6.47, 3.742, 16.674], [0.84, 6.86, 23.097], [6.051, 8.604, 21.13], [2.212, 3.358, 21.615], [2.214, -0.143, 21.617], [8.117, 8.586, 10.999], [10.382, 5.237, 15.347], [7.271, 6.794, 19.475], [8.257, 8.222, 14.11], [4.409, 1.609, 17.468], [9.208, 9.899, 12.063], [3.061, 1.328, 13.851], [6.642, 5.001, 12.552], [1.536, 8.67, 11.785], [3.165, 3.365, 13.794], [9.914, 6.943, 19.034], [9.643, 1.491, 17.524], [9.45, 3.22, 15.581], [4.839, 6.107, 10.466], [7.295, 8.775, 17.579], [5.584, 0.578, 14.937], [1.528, 6.631, 15.803], [0.793, 8.383, 15.731], [5.459, 5.566, 15.005]]}, "run_times": ["melt and quench of 2 cells with the learned potential PET-MAD, 64 runs (163 atoms): 2,089 to 5,390 s each on 4 vCPUs (AMD EPYC, Intel Xeon).", "r²SCAN relaxation, 128 runs (163 atoms): 116 to 1,160 s each on 16 vCPUs (AMD EPYC, Intel Xeon).", "HSE06 single point, 4 runs (163 atoms): 442 to 1,558 s each on 16 vCPUs (AMD EPYC, Intel Xeon)."]}